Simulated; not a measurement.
{"step": "cyclo[CH2CH2CH2CH2CH2CH2CH2CH2]* → cyclo[CH2CH2CH2CH2CH2CH2CH2CH]* + H*", "face": "Cu(111)", "about": "Part of a network of reactions for the thermal atomic layer deposition of Cu on itself. The slab was cut from the crystal at rev-vdW-DF2's lattice (a = 3.608 Å), and is 6.2 Å thick, with its lowest 50% of atoms held. In rev-vdW-DF2's tests of this slab with Cl, CO and an adatom, a finer k-mesh than the energies' moved an energy of adsorption by up to 0.02 eV (1.4%), a wider cell (where the site was the same) by 0.03 eV (2.2%), and more held layers by 0.04 eV (3.0%), where the percentages are of those energies' mean size.", "method": "Plane-wave PAW DFT in our DFT code. rev-vdW-DF2 made the structures and vibrations, from starts that learned potentials proposed, and r²SCAN+rVV10, optB88-vdW and RPBE are single points on those structures. optB88-vdW is close kin to rev-vdW-DF2, so their agreement shows little, and RPBE has no dispersion, so it binds large fragments too weakly. A star marks what is adsorbed. Each fragment is alone in its cell on a clean face, where a film that grows is crowded and rough. Energies are electronic, with no zero-point energy unless they say so. The slab is Cu64, with its lowest 32 atoms held, in a cell of 0.90 nm² by 25 Å, with a dipole correction. Its k-mesh is 2×2 shifted for structures and 4×4 shifted for energies, which are extrapolated from a Gaussian smearing of 0.2 eV. Each energy had a search for lower electronic states. rev-vdW-DF2's also tested for a magnet, and the other methods have spin only where it found one. Wavenumbers are with the slab held still, so by the reduced mass the stretch of a bond to one of its atoms is too low, by up to about half where that atom is much the lighter. Reactants and products are each at their lowest found, and apart, from runs that aren't among those timed here. Free molecules and solids were relaxed in rev-vdW-DF2 too, in cells and meshes of their own, and each method has one cutoff for them and the slab. Atoms count as bonded within 1.22 times the sum of their covalent radii plus 0.1 Å, and hollows of different stacking aren't told apart.", "search": "The learned potential PET-MAD began 18 scans and 40 guesses with the bonds half made, and refined the lowest, which it also tried at 24 other places. Another learned potential climbed from 32 copies of the lowest tops. DFT tried 4 of the lowest paths, and a lower one may exist. Moves between sites and conformers are taken to be faster than the step. One calculator jumped between all these structures, which is the likely cause of any warning on its trajectory's energy.", "known_errors": ["Against 15 barriers of small molecules on Ru, Rh, Ir and NiAl, derived from measurements (three are those of functionals that match molecular beams, one of them RPBE), the mean absolute error was 0.41 eV (46% of the mean size) in rev-vdW-DF2, 0.50 (55%) in r²SCAN+rVV10, 0.35 (39%) in optB88-vdW and 0.16 (18%) in RPBE. On average rev-vdW-DF2 put the 7 from the gas 0.56 eV (77%) too low, the 5 splittings on the surface 0.29 eV (31%) too low and the 3 recombinations 0.28 eV (22%) too high. In rev-vdW-DF2, 29 differences between them of over 0.2 eV (0.87 on average) were 58% off, and 86% had the right sign. So rev-vdW-DF2 missed our pass mark (0.2 eV and 25%, with differences under 50% off and 85% right in sign). RPBE met it. Trends between faces are barely tested. No measured case had a halogen, a precursor or a large ligand, or was on Mo or a silicide.", "A random 162 steps were searched again on PET-MAD alone, about three times as hard and from another seed. In rev-vdW-DF2 its top was over 0.1 eV lower (about 14% of a typical barrier) in 24, and that much higher in 11. Only 10 of the lower ones were converged saddles that lead to the products, and those were at most 0.5 eV lower.", "As a test of the program alone, VASP made r²SCAN+rVV10 single points on the same structures for 1099 steps of smaller fragments without spin. Its barriers differed from our DFT code's by a mean 0.004 eV (0.6% of their mean size), and by at most 0.03."], "outcome": "The top is a saddle that was converged on DFT's forces, with a negative curvature along its mode. DFT relaxations from its two sides gave the structures before and after it. Those could stop at 0.05 eV/Å, so either may be a shelf and no true minimum.", "top_above_the_reactants_eV": {"rev-vdW-DF2": 1.52, "r²SCAN+rVV10": 1.46, "optB88-vdW": 1.62, "RPBE": 1.84, "range": "0.38 eV, 24% of their mean size (0.16 eV without RPBE)"}, "top_above_the_free_molecule_eV": {"rev-vdW-DF2": 0.9, "r²SCAN+rVV10": 0.66, "optB88-vdW": 0.84, "RPBE": 2.25, "range": "1.59 eV, 137% of their mean size (0.24 eV without RPBE)", "signs": "agree"}, "reaction_energy_eV": {"rev-vdW-DF2": 1.03, "r²SCAN+rVV10": 0.87, "optB88-vdW": 1.13, "RPBE": 1.31, "range": "0.44 eV, 41% of their mean size (0.26 eV without RPBE)", "signs": "agree"}, "rates": {"about": "By transition-state theory, at kT/h over the highest in free energy of the top and the two sides, with no tunnelling, diffusion or count of equivalent paths. Where two fragments meet, a constant is per site, and is to be multiplied by both coverages. The adsorbate's atoms vibrate harmonically on a rigid slab, with imaginary modes and those under 50 cm⁻¹ raised to that, which understates the entropy of what is loosely bound.", "°C": [200, 300, 400], "forward": {"rev-vdW-DF2_zero_point_change_to_the_top_eV": -0.22, "rev-vdW-DF2_prefactor_over_the_top_at_300_°C_per_s": "2.2e+12", "log10_rate_constant_per_s": {"rev-vdW-DF2": [-1.6, 0.9, 2.7], "r²SCAN+rVV10": [-1.0, 1.4, 3.1], "optB88-vdW": [-2.7, 0.0, 1.9], "RPBE": [-5.0, -1.9, 0.3], "range": [4.0, 3.3, 2.8], "range_without_RPBE": [1.7, 1.4, 1.2]}}, "backward": {"rev-vdW-DF2_zero_point_change_to_the_top_eV": -0.06, "rev-vdW-DF2_prefactor_over_the_top_at_300_°C_per_s": "2.6e+13", "log10_rate_constant_per_s": {"rev-vdW-DF2": [8.8, 9.6, 10.3], "r²SCAN+rVV10": [7.7, 8.7, 9.5], "optB88-vdW": [8.7, 9.6, 10.2], "RPBE": [8.3, 9.3, 10.0], "range": [1.1, 0.9, 0.8], "range_without_RPBE": [1.1, 0.9, 0.8]}}, "from_the_gas": {"about": "Of an ideal gas that is trapped at every collision, and then either leaves or takes this step, on 15 sites a nm².", "collisions_per_site_and_s_at_10_Pa": [7600.0, 6900.0, 6400.0], "log10_chance_per_collision": {"rev-vdW-DF2": [-11.6, -10.2, -9.1], "r²SCAN+rVV10": [-9.1, -8.0, -7.3], "optB88-vdW": [-11.0, -9.6, -8.6], "RPBE": [-25.9, -22.0, -19.1], "range": [16.8, 14.0, 11.8], "range_without_RPBE": [2.5, 2.2, 1.8]}}}, "in_rev-vdW-DF2": {"apart": {"cyclo[CH2CH2CH2CH2CH2CH2CH2CH2]*": "no bond to the slab", "cyclo[CH2CH2CH2CH2CH2CH2CH2CH]*": "C to 1 Cu", "H*": "H to 3 Cu"}, "along_the_path": {"before": {"eV_against_the_top_on_the_structures_mesh": -1.41, "parting_C1–H3_Å": 1.12, "bonded": "no bond to the slab"}, "top": {"eV_against_the_top_on_the_structures_mesh": 0.0, "parting_C1–H3_Å": 1.97, "bonded": "C to 1 Cu; H to 3 Cu"}, "after": {"eV_against_the_top_on_the_structures_mesh": -0.17, "parting_C1–H3_Å": 2.73, "bonded": "C to 1 Cu; H to 3 Cu"}}, "at_the_top": {"bonds_to_the_slab_Å": {"C1–Cu(s)": [2.23], "H3–Cu(s)": [1.62, 1.83, 1.85]}, "own_bonds_Å": {"C1–C4": 1.52, "C4–C7": 1.53, "C7–C10": 1.53, "C10–C13": 1.53, "C13–C16": 1.53, "C16–C19": 1.53, "C1–C22": 1.51, "C19–C22": 1.53}, "bader_charge_e": -0.19, "bader_charges_e": {"C1": -0.12, "C4": 0.04, "C7": 0.03, "C10": 0.05, "C13": 0.04, "C16": 0.05, "C19": 0.03, "C22": 0.04}, "work_function_eV": {"clean": 5.02, "with_it": 4.1}, "d_band_centre_of_the_bonded_atoms_when_clean_eV": -2.44, "largest_move_of_a_slab_atom_Å": 0.23, "wavenumbers_cm-1": "518i 42 53 55 68 75 134 140 204 285 305 311 320 368 423 430 570 657 670 754 763 772 803 831 850 878 929 987 988 1009 1068 1072 1092 1108 1146 1175 1217 1223 1251 1259 1269 1285 1309 1323 1326 1334 1349 1354 1356 1361 1381 1389 1393 1394 1423 1424 1432 2758 2773 2829 2837 2871 2897 2898 2903 2907 2922 2932 2934 2939 2948 2957", "structure_Å": "C1 0.00 0.00 2.46; H2 0.94 0.55 2.26; H3 -1.18 -0.69 1.04; C4 -0.96 0.96 3.13; H5 -0.78 1.95 2.67; H6 -0.61 1.06 4.18; C7 -2.47 0.75 3.15; H8 -2.93 1.73 3.34; H9 -2.82 0.48 2.13; C10 -3.09 -0.24 4.15; H11 -4.16 0.02 4.22; H12 -2.66 -0.07 5.15; C13 -3.02 -1.74 3.82; H14 -3.23 -1.89 2.74; H15 -3.85 -2.23 4.35; C16 -1.73 -2.49 4.20; H17 -2.01 -3.55 4.36; H18 -1.36 -2.12 5.17; C19 -0.58 -2.51 3.18; H20 0.04 -3.39 3.39; H21 -1.00 -2.70 2.17; C22 0.38 -1.32 3.11; H23 0.69 -1.07 4.15; H24 1.29 -1.67 2.61; Cu(s) 0.03 0.03 0.23; Cu(s) -2.55 0.01 0.01; Cu(s) -1.27 -2.20 0.01"}}, "notes": ["In RPBE the reactant lies above the free molecule at this structure, so that method's rates here mean little.", "No barrier was sought between the gas and its adsorbed state."], "run_times": ["a search for a fragment's poses with the learned potential PET-MAD (88 atoms): 591 s on 16 vCPUs (AMD EPYC).", "a search for a step's saddles with the learned potential PET-MAD (88 atoms): 1,312 s on 16 vCPUs (AMD EPYC).", "rev-vdW-DF2 search for a saddle and its ends in our DFT code, with the learned potential PET-MAD choosing the steps, 2 runs (88 atoms): 452 to 1,479 s each on 16 vCPUs (AMD EPYC).", "rev-vdW-DF2 relaxation of a slab in our DFT code (64 atoms): 33 s on 16 vCPUs (AMD EPYC).", "rev-vdW-DF2 single point on a slab in our DFT code, with a search for lower electronic states, 3 runs (64 to 88 atoms): 22 to 680 s each on 16 vCPUs (AMD EPYC).", "r²SCAN+rVV10 single point on a slab in our DFT code, with a search for lower electronic states, 2 runs (64 to 88 atoms): 210 to 329 s each on 16 vCPUs (AMD EPYC, Intel Xeon).", "optB88-vdW single point on a slab in our DFT code, with a search for lower electronic states, 2 runs (64 to 88 atoms): 73 to 84 s each on 16 vCPUs (AMD EPYC, Intel Xeon).", "RPBE single point on a slab in our DFT code, with a search for lower electronic states, 2 runs (64 to 88 atoms): 50 to 129 s each on 16 vCPUs (AMD EPYC, Intel Xeon).", "searches for saddles and their ends with a learned potential, and not DFT (88 atoms): 10 s on one shared H100.", "rev-vdW-DF2 force constants of an adsorbate by finite differences in our DFT code, 4 runs (88 atoms): 475 to 835 s each on 16 vCPUs (AMD EPYC, Intel Xeon)."]}